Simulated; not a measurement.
{"formula": "Zr2Co2In", "space_group": "P4/mbm", "property": "relaxed structure and formation energy", "method": {"name": "r²SCAN", "program": "dft", "known_error": "On magnetic metals in our tests, it missed measured formation enthalpies by 0.08 eV per atom and volumes by 2% on average."}, "notes": ["A learned potential took the relaxation's first steps, and DFT finished it. No distortion of lower symmetry was looked for, except any that an order of spins or orbitals brings, so the crystal may be unstable against one.", "The hull is built from a list of measured and predicted phases of these elements, in the same method. Most of those were relaxed by a learned potential and then loosely by DFT, which in a few left the potential's cell as it was.", "In our tests the cohesive energies of 22 transition metals missed by 0.4 eV per atom on average, and a compound carries its elements' errors in proportion.", "The states at the Fermi level are averaged over about 0.1 eV.", "The formation energy is relative to ω-Zr (lower in r²SCAN than its usual form), ferromagnetic fcc Co (lower in r²SCAN than its usual form) and tetragonal In.", "Our list of phases has no other structure of this formula, so none was compared.", "r²SCAN puts the magnetic metals Cr, Fe and Co too low in energy beside many of their compounds, so one that has been made can seem unstable, most of all where that element is among its competing phases. In our tests, the formation energies of CoSb, Co₂P, Zr₂Co, HfCo₂, FeGe, FeSi and Cr₃Si lay about 0.1 to 0.2 eV per atom above measured ones, but those of Pt's alloys with Cr or Fe (CrPt₃, FePt, FePt₃ and Fe₃Pt) lay about as far below.", "r²SCAN can give a metal moments that are too large, or that the real one lacks, and can choose the wrong order."], "values": {"formation_energy_eV_per_atom": -0.347, "energy_above_hull_meV_per_atom": 1, "cohesive_energy_eV_per_atom": 4.99, "band_gap_eV": 0.0, "states_at_fermi_level_per_eV_per_atom": 0.74, "unenhanced_sommerfeld_coefficient_mJ_per_K2_per_mol_of_atoms": 1.74, "density_g_per_cm3": 7.91, "volume_Å3_per_atom": 17.43, "magnetic_order": "antiferromagnetic", "kind_of_order_is_decided_in_this_method": true, "net_moment_μB_per_formula_unit": 0.0, "dimensions_of_bonding": 3, "is_polar": false, "nearest_neighbours_Å": {"Co–Co": 2.4, "Zr–Co": 2.71, "Co–In": 2.89}, "neighbours": {"Zr": "6 Co (2 at 2.71 and 4 at 2.72 Å), 4 In at 3.15 Å and 2 Zr at 3.34 Å", "Co": "1 Co at 2.40 Å, 6 Zr (2 at 2.71 and 4 at 2.72 Å) and 2 In at 2.89 Å", "In": "4 Co at 2.89 Å, 8 Zr at 3.15 Å and 2 In at 3.34 Å"}, "lowest_mixture_of_other_formulas": [{"formula": "ZrCo", "space_group": "Pm-3m", "share_of_atoms": 0.343, "formation_energy_eV_per_atom": -0.318, "structure_is_from": "the Materials Project"}, {"formula": "Co2ZrIn", "space_group": "Fm-3m", "share_of_atoms": 0.343, "formation_energy_eV_per_atom": -0.304, "structure_is_from": "the Materials Project"}, {"formula": "Zr5Co2In4", "space_group": "Pbam", "share_of_atoms": 0.314, "formation_energy_eV_per_atom": -0.428, "structure_is_by_analogy": true}], "energy_above_that_mixture_meV_per_atom": 1}, "structure": {"cell": {"a": 7.229, "c": 3.337}, "sites": [["Zr", "4g", 0.1738, 0.6738, 0], ["Co", "4h", 0.3827, 0.8827, 0.5], ["In", "2b", 0, 0, 0.5]], "relaxed_in": "r²SCAN", "before_relaxation": {"source": "a calculated one from the Materials Project", "space_group": "P4/mbm", "cell": {"a": 7.205, "c": 3.365}, "sites": [["Zr", "4g", 0.1725, 0.6725, 0], ["Co", "4h", 0.3828, 0.8828, 0.5], ["In", "2b", 0, 0, 0.5]]}}, "notes_on_the_results": {"notes": ["The relaxed crystal is itself among the listed phases, one from the Materials Project, and the Materials Project or the COD lists a sample in its space group."]}, "run_times": {"relaxation_and_ground_state": ["r²SCAN single point, 8 runs (10 atoms): from 9 s (252 k-points, light settings) to 95 s (252 k-points, spin-polarised, light settings) on 4 vCPUs, summing to 5.5 min.", "r²SCAN single point, 9 runs (spin-polarised): from 16 s (20 atoms, 126 k-points, light settings) to 2.0 min (10 atoms, 252 k-points, light settings) on 16 vCPUs, summing to 5.6 min.", "r²SCAN relaxation, 3 runs (10 atoms, spin-polarised): from 35 s (216 k-points, 6 steps) to 2.0 min (275 k-points, 7 steps) on 16 vCPUs (AMD EPYC), summing to 3.4 min.", "r²SCAN single point with band energies (10 atoms, 500 k-points, bands at 230 k-points, spin-polarised): 29 s on 16 vCPUs (AMD EPYC).", "Together these used 2.9 vCPU-hours."]}}